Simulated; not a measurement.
{"formula": "Cu2CdSiS4", "space_group": "Pmn2_1", "property": "relaxed structure and ground state", "method": {"name": "MS2", "program": "VASP 6.6.1", "in_general": "The crystal is relaxed with density functional theory in VASP, a plane-wave PAW code, using MS2, a meta-GGA functional, with spin. DFT starts from a learned potential's guess (PET-MAD or PET-OMat) where that lies near the starting structure, and from the starting structure too where the guess goes far. A few collinear magnetic orders are tried wherever a moment survives, and the relaxation keeps the starting symmetry unless such an order lowers it. All this is at 0 K, for perfectly ordered crystals, without zero-point energy, spin–orbit coupling, a Hubbard U or long-range dispersion forces. VASP gives the energies, forces and stresses, and our own optimiser moves the atoms and the cell, with the stress corrected for the finite cutoff. In our tests, runs on one structure settled in states up to 0.17 eV per atom apart, and volumes were up to 8% too small."}, "structure": {"cell": {"a": 7.609, "b": 6.423, "c": 6.236}, "sites": [["Cu", "4b", 0.2481, 0.1776, 0], ["Cd", "2a", 0, 0.3486, 0.4952], ["Si", "2a", 0, 0.6815, 0.9916], ["S", "2a", 0, 0.3601, 0.9016], ["S", "2a", 0, 0.7094, 0.3336], ["S", "4b", 0.2241, 0.8407, 0.8655]], "relaxed_in": "MS2", "starting_structure": "a calculated one from the Materials Project", "before_relaxation": {"space_group": "Pmn2_1", "cell": {"a": 7.661, "b": 6.495, "c": 6.284}, "sites": [["Cu", "4b", 0.2482, 0.1756, 0], ["Cd", "2a", 0, 0.349, 0.497], ["Si", "2a", 0, 0.6812, 0.993], ["S", "2a", 0, 0.3594, 0.9047], ["S", "2a", 0, 0.7099, 0.3356], ["S", "4b", 0.2239, 0.8411, 0.8655]]}}, "values": {"volume_Å3_per_atom": 19.05, "density_g_per_cm3": 4.31, "formation_energy_eV_per_atom": -0.484, "band_gap_eV": 1.31, "least_direct_gap_eV": 1.31, "magnetic_order": "none"}, "notes_on_the_results": {"notes": ["Relaxed Cu₂CdSiS₄: space group Pmn2_1, 16 atoms in the primitive cell, 19.05 Å³ per atom, 4.31 g/cm³", "Neighbours: Cu has 4 S at 2.29 to 2.33 Å [CuS₄ tetrahedron, angles 101 to 114°]. Cd has 4 S (1 at 2.53, 1 at 2.54 and 2 at 2.56 Å) [CdS₄ tetrahedron]. Si has 4 S at 2.14 Å [SiS₄ tetrahedron]. S1 has 1 Si at 2.14 Å, 2 Cu at 2.31 Å and 1 Cd at 2.54 Å. S2 has 1 Si at 2.14 Å, 2 Cu at 2.30 Å and 1 Cd at 2.53 Å. S3 has 1 Si at 2.14 Å, 2 Cu at 2.29 and 2.33 Å and 1 Cd at 2.56 Å. The shortest Cu–Cd distance is 3.60 Å, Cu–Si 3.70 Å, Cd–Si 3.76 Å and Cu–Cu 3.78 Å.", "Formation energy: −0.484 eV per atom, from fcc Cu (space group Fm-3m), hcp Cd (space group P6_3/mmc), Si (space group Fd-3m) and orthorhombic S₈ (space group Fddd).", "Magnetism: no moments survive from a start with parallel spins.", "Band gap (MS2): 1.31 eV, direct, at Γ."]}, "run_times": {"this_calculation": ["VASP, MS2 single point (16 atoms, 3×3×3 k-mesh, spin-polarised, light settings): 6.8 min on 4 vCPUs (AMD EPYC).", "VASP, MS2 single point (16 atoms, 72 k-points): 2.6 min on 16 vCPUs (AMD EPYC).", "The learned potential PET-OMat, finite-difference Hessian to precondition DFT's relaxation (16 atoms): 9 s on 4 vCPUs (Intel Xeon).", "VASP, MS2 relaxation (16 atoms, 3×3×3 k-mesh, 3 steps): 3.9 min on 16 vCPUs (Intel Xeon).", "VASP, MS2 single point with band energies (16 atoms, 36 k-points, bands at 76 k-points): 8.1 min on 16 vCPUs (AMD EPYC).", "Together these used 4.4 vCPU-hours."]}}